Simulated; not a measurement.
{"formula": "Ba3PbO", "space_group": "Pm-3m", "property": "Bader charges", "method": {"name": "r²SCAN+rVV10, with Bader's analysis of the density", "program": "our DFT code", "known_error": "In our tests on over 100 crystals, our DFT code's and VASP's mean charges of an element differed by 0.01 e in the median, and by about 0.3 e at most, in perchlorates, where our DFT code's match a calculation with all the electrons."}, "notes": ["A Bader charge is not an oxidation state: in a salt it's usually smaller, and in an alloy it also counts how the atoms share the space.", "Our own script averages the atoms' charges, and gives any maximum of the density on a bond between two like atoms of a non-metal or metalloid to those atoms.", "Electrons between the atoms, as in an electride, count as an atom's unless the density has a maximum there.", "The values leave out spin–orbit coupling."], "caution": "The crystal's structure or ground state is in some doubt; see the notes after the results.", "structure": {"cell": {"a": 5.453}, "sites": [["Ba", "3c", 0, 0.5, 0.5], ["Pb", "1a", 0, 0, 0], ["O", "1b", 0.5, 0.5, 0.5]], "relaxed_in": "r²SCAN+rVV10", "starting_structure": "a measured one from the Crystallography Open Database"}, "values": {"mean_charges_e": {"Ba": 1.2, "Pb": -2.11, "O": -1.49}, "mean_basin_volumes_Å3": {"Ba": 29.2, "Pb": 58.2, "O": 16.3}}, "ground_state": {"method": "r²SCAN+rVV10", "program": "our DFT code", "energy_above_hull_meV_per_atom": 0, "magnetic_order": "none"}, "notes_on_the_results": {"notes": ["The remaining notes are on the crystal's structure and ground state.", "The ground state's bands, in r²SCAN+rVV10, touch or overlap only slightly, and that functional can close a real gap."]}, "run_times": {"this_property": ["Our DFT code, r²SCAN+rVV10 single point with Bader charges (5 atoms, 9×9×9 k-mesh): 9 s on 4 vCPUs (AMD EPYC)."]}}